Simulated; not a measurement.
{"formula": "Ca3TeO6", "space_group": "R3", "property": "relaxed structure and formation energy", "method": {"name": "r²SCAN", "program": "dft", "known_error": "On oxides and halides in our tests, it missed measured formation enthalpies by 0.07 eV per atom and volumes by 1% on average. Its competing phases and elements may have used any of our builds. Put on one zero, their energies agreed within 0.13 meV per atom in nine of ten, but about one magnetic run in fifty ended in another state."}, "notes": ["A learned potential took the relaxation's first steps, and DFT finished it. No distortion of lower symmetry was looked for, except any that an order of spins or orbitals brings, so the crystal may be unstable against one.", "The values with spin–orbit coupling rest on a further run, with no atom moved. All the others leave it out.", "The hull is built from a list of measured and predicted phases of these elements, in the same method. Most of those were relaxed by a learned potential and then loosely by DFT, which in a few left the potential's cell as it was.", "A label such as Ca1 counts that element's sites, in the structure's order.", "The formation energy is relative to fcc Ca, trigonal Te and O₂ molecules.", "The gap in r²SCAN is typically 20 to 30% too narrow, by our tests."], "caution": "Some of these results are doubtful; see the notes after them.", "structure": {"cell": {"a": 5.683, "c": 14.354}, "sites": [["Ca", "3a", 0, 0, 0], ["Ca", "3a", 0, 0, 0.2253], ["Ca", "3a", 0, 0, 0.4968], ["Te", "3a", 0, 0, 0.7171], ["O", "9b", 0.022, 0.6102, 0.4551], ["O", "9b", 0.0845, 0.3807, 0.3007]], "relaxed_in": "r²SCAN", "before_relaxation": {"source": "a calculated one from the Alexandria database", "space_group": "R3", "cell": {"a": 5.733, "c": 14.604}, "sites": [["Ca", "3a", 0, 0, 0], ["Ca", "3a", 0, 0, 0.2238], ["Ca", "3a", 0, 0, 0.496], ["Te", "3a", 0, 0, 0.7143], ["O", "9b", 0.0204, 0.6117, 0.4519], ["O", "9b", 0.082, 0.3814, 0.2976]]}}, "values": {"formation_energy_eV_per_atom": -2.588, "energy_above_hull_meV_per_atom": 32, "cohesive_energy_eV_per_atom": 5.14, "band_gap_eV": 4.17, "gap_is_direct": false, "least_direct_gap_eV": 4.47, "density_g_per_cm3": 4.27, "volume_Å3_per_atom": 13.38, "magnetic_order": "none", "formation_energy_with_spin_orbit_eV_per_atom": -2.581, "band_gap_with_spin_orbit_eV": 4.17, "least_direct_gap_with_spin_orbit_eV": 4.47, "dimensions_of_bonding": 3, "is_polar": true, "nearest_neighbours_Å": {"Te–O": 1.93, "Ca–O": 2.25}, "neighbours": {"Ca1": "6 O (3 at 2.30 and 3 at 2.54 Å)", "Ca2": "6 O (3 at 2.25 and 3 at 2.36 Å) [CaO₆ octahedron, angles 85 to 99°]", "Ca3": "6 O (3 at 2.36 and 3 at 2.49 Å)", "Te": "6 O (3 at 1.93 and 3 at 1.94 Å) [TeO₆ octahedron, angles 86 to 94°]", "O1": "1 Te at 1.93 Å and 3 Ca (2 at 2.36 and 1 at 2.54 Å)", "O2": "1 Te at 1.94 Å and 3 Ca (1 at 2.25, 1 at 2.30 and 1 at 2.49 Å)"}, "shortest_distances_of_other_pairs_Å": {"Ca–Ca": 3.23}, "lowest_mixture_of_other_formulas": [{"formula": "Ca2TeO5", "space_group": "P2_1/c", "share_of_atoms": 0.8, "formation_energy_eV_per_atom": -2.377, "structure_is_by_analogy": true}, {"formula": "CaO", "space_group": "Fm-3m", "share_of_atoms": 0.2, "formation_energy_eV_per_atom": -3.219, "structure_is_from": "the Materials Project"}], "energy_above_that_mixture_meV_per_atom": -43}, "notes_on_the_results": {"notes": ["Through its 6 O, Ca1 shares a face with 1 Ca, edges with 3 Te, and corners with 9 Ca (Ca–O–Ca 106 to 117°). Through its 6 O, Ca2 shares a face with 1 Ca, edges with 3 Ca, and corners with 3 Ca (Ca–O–Ca 106°) and 6 Te. Through its 6 O, Ca3 shares a face with 1 Te, edges with 3 Ca, and corners with 6 Ca (Ca–O–Ca 111 to 117°) and 3 Te. Through its 6 O, Te shares a face with 1 Ca, edges with 3 Ca, and corners with 9 Ca.", "The crystal lies 32 meV per atom above another structure of this formula, one built by analogy with a form of Mg₃TeO₆, in space group R-3. That structure has a formation energy of −2.620 eV per atom and 14.1 Å³ per atom, and is listed with 20 atoms in its primitive cell. On its own mesh of k-points, that structure's gap is 3.8 eV in r²SCAN.", "Another structure of this formula, one from the Materials Project in space group P2_1/c, lies 30 meV per atom below the crystal.", "No moments survive from a start with parallel spins.", "The band gap is indirect, from the zone-boundary point k = (0.5, 0, 0.5) to Γ. The least direct gap lies at Γ. Here k is in the reciprocal axes of the conventional cell."]}, "run_times": {"relaxation_and_ground_state": ["The learned potential PET-MAD, first guess at the structure, which DFT may not use (10 atoms): 8 s on 4 vCPUs (AMD EPYC).", "r²SCAN single point, 3 runs (10 atoms): from 7 s (4×4×4 k-mesh) to 12 s (7×7×7 k-mesh) on 4 vCPUs (AMD EPYC), summing to 30 s.", "r²SCAN relaxation (10 atoms, 4×4×4 k-mesh, 5 steps): 10 s on 4 vCPUs (AMD EPYC).", "r²SCAN single point with band energies, 3 runs (10 atoms, 4×4×4 k-mesh): from 7 s (bands at 19 k-points) to 15 s (bands at 89 k-points) on 4 vCPUs (AMD EPYC), summing to 31 s.", "r²SCAN+SOC single point with band energies (10 atoms, 4×4×4 k-mesh, bands at 9 k-points): 14 s on 4 vCPUs (AMD EPYC).", "Together these used 6.2 vCPU-minutes."]}}